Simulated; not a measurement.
{"formula": "Ni3Cu", "space_group": "Pm-3m", "property": "surface energy and work function", "of": {"face": "(1 0 0)", "terminations": ["NiCu, with 2 Ni at 1.75 Å beneath it as cut", "2 Ni, with NiCu at 1.75 Å beneath it as cut"]}, "method": {"name": "r²SCAN on a slab", "program": "dft", "known_error": "In our r²SCAN tests on four faces of Fe and Ni, work functions were 0.25 to 1.0 eV too low, and Fe's mean surface energy matched measurement; other magnets' are untested."}, "notes": ["The slab was started in the crystal's magnetic order, and no other was tried at the face.", "The surface stress is rough: in our test on one face of a metal, it went from 0.8 to 1.9 N/m with the mesh and the thickness.", "The moments are sizes, for each element's outermost atoms, however deep those lie. Each is within a sphere whose radius is about 0.4 of its atom's shortest bond, so a change in that bond at the face changes the value by that alone.", "The cut breaks 32.7 Ni–Cu (2.47 Å) and 32.7 Ni–Ni (2.47 Å) bonds per nm², for the two new faces together.", "The slab's two sides differ, so its energy and stress are their means, and any pair of numbers is in the order of the terminations.", "The slab is bare and stoichiometric. A learned potential (PET-OMat) chose its cut and starting positions, from which r²SCAN relaxed it, with its middle held. A reconstruction may have been missed, and no other thickness was tried.", "The remaining notes are on the crystal's structure and ground state.", "r²SCAN can give a metal moments that are too large, or that the real one lacks, and can choose the wrong order."], "caution": "The crystal's structure or ground state is in some doubt; see the notes after the results.", "values": {"mean_surface_energy_J_per_m2": 2.32, "work_function_eV": [4.84, 4.9], "mean_tensile_surface_stress_averaged_over_directions_N_per_m": 2.2, "outer_atoms_move_out_from_slab_middle_A": [{"Ni": -0.09, "Cu": 0.01}, {"Ni": -0.02}], "moment_within_spheres_of_topmost_atoms_μB": [{"Ni": 0.73}, {"Ni": 0.87}], "their_moment_within_spheres_in_the_crystal_μB": [{"Ni": 0.62}, {"Ni": 0.62}]}, "structure": {"cell": {"a": 3.497}, "sites": [["Ni", "3c", 0, 0.5, 0.5], ["Cu", "1a", 0, 0, 0]], "relaxed_in": "r²SCAN", "starting_structure": "an ordered model of a disordered alloy, made by putting other elements into a structure from the Materials Project or the Crystallography Open Database and relaxing it with the learned potential PET-OMat", "slab": {"atoms": 12, "thickness_A": 10.5, "surface_cell": {"a": 3.5, "b": 3.5, "gamma": 90.0}}}, "ground_state": {"method": "r²SCAN", "program": "dft", "energy_above_hull_meV_per_atom": 54, "magnetic_order": "ferromagnetic"}, "notes_on_the_results": {"notes": ["The remaining notes are on the crystal's structure and ground state.", "Another structure of this formula, one from Alexandria in space group R-3m, lies 28 meV per atom below the crystal."]}, "run_times": {"this_property": ["The learned potential PET-OMat, first guess at the structure, which DFT may not use (4 atoms): 9 s on 4 vCPUs (AMD EPYC).", "The learned potential PET-OMat, screening and relaxations of candidate slabs, 3 runs (at most 96 atoms): from 22 s (1 face) to 70 s (8 faces) on 16 vCPUs (AMD EPYC), summing to 2.0 min.", "r²SCAN relaxation in a fixed cell, 4 runs (spin-polarised, cell with vacuum): from 19 s (12 atoms, 121 k-points, 4 steps) to 3.2 min (40 atoms, 48 k-points, 5 steps) on 16 vCPUs (AMD EPYC), summing to 5.0 min.", "r²SCAN single point, 5 runs (spin-polarised): from 25 s (24 atoms, 121 k-points, cell with vacuum) to 2.1 min (40 atoms, 88 k-points, cell with vacuum) on 16 vCPUs (AMD EPYC), summing to 5.3 min.", "r²SCAN single point, 3 runs (4 atoms, spin-polarised): from 17 s (3,993 k-points) to 49 s (4,752 k-points) on 4 vCPUs (AMD EPYC), summing to 85 s.", "Together these used 3.4 vCPU-hours.", "These runs were for 4 cuts of its faces together."]}}